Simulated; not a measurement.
{"formula": "Ti3MoGa", "space_group": "Cmcm", "property": "relaxed structure and formation energy", "method": {"name": "r²SCAN", "program": "dft", "known_error": "On alloys and other crystals with few anions or none in our tests, it missed measured formation enthalpies by 0.05 eV per atom and volumes by 1.5% on average. Its competing phases and elements may have used any of our builds. Put on one zero, their energies agreed within 0.13 meV per atom in nine of ten, but about one magnetic run in fifty ended in another state."}, "notes": ["A learned potential took the relaxation's first steps, and DFT finished it. No distortion of lower symmetry was looked for, except any that an order of spins or orbitals brings, so the crystal may be unstable against one.", "The hull is built from a list of measured and predicted phases of these elements, in the same method. Most of those were relaxed by a learned potential and then loosely by DFT, which in a few left the potential's cell as it was.", "In our tests the cohesive energies of 22 transition metals missed by 0.4 eV per atom on average, and a compound carries its elements' errors in proportion.", "The states at the Fermi level are averaged over about 0.1 eV.", "A label such as Ti1 counts that element's sites, in the structure's order.", "The formation energy is relative to ω-Ti (lower in r²SCAN than its usual form), bcc Mo and α-Ga.", "Our list of phases has no other structure of this formula, so none was compared."], "structure": {"cell": {"a": 4.345, "b": 16.706, "c": 4.384}, "sites": [["Ti", "4c", 0, 0.054, 0.25], ["Ti", "4c", 0, 0.2506, 0.25], ["Ti", "4c", 0, 0.4446, 0.25], ["Mo", "4c", 0, 0.8459, 0.25], ["Ga", "4c", 0, 0.6543, 0.25]], "relaxed_in": "r²SCAN", "before_relaxation": {"source": "a calculated one from the Alexandria database", "space_group": "Cmcm", "cell": {"a": 4.354, "b": 16.855, "c": 4.381}, "sites": [["Ti", "4c", 0, 0.0537, 0.25], ["Ti", "4c", 0, 0.2505, 0.25], ["Ti", "4c", 0, 0.4451, 0.25], ["Mo", "4c", 0, 0.8463, 0.25], ["Ga", "4c", 0, 0.6537, 0.25]]}}, "values": {"formation_energy_eV_per_atom": -0.3, "energy_above_hull_meV_per_atom": 41, "cohesive_energy_eV_per_atom": 4.8, "band_gap_eV": 0.0, "states_at_fermi_level_per_eV_per_atom": 0.91, "unenhanced_sommerfeld_coefficient_mJ_per_K2_per_mol_of_atoms": 2.14, "density_g_per_cm3": 6.46, "volume_Å3_per_atom": 15.91, "magnetic_order": "none", "dimensions_of_bonding": 3, "is_polar": false, "nearest_neighbours_Å": {"Ti–Mo": 2.69, "Ti–Ga": 2.7}, "neighbours": {"Ti1": "2 Ga at 2.74 Å, 2 Mo at 2.76 Å and 9 Ti (4 at 2.84, 4 at 3.09 and 1 at 3.28 Å)", "Ti2": "4 Mo (2 at 2.69 and 2 at 2.72 Å), 4 Ga (2 at 2.70 and 2 at 2.71 Å) and 6 Ti (4 at 3.09, 1 at 3.24 and 1 at 3.28 Å)", "Ti3": "2 Mo at 2.73 Å, 2 Ga at 2.74 Å and 9 Ti at 2.84 to 3.24 Å", "Mo": "8 Ti at 2.69 to 2.76 Å and 4 Ga at 3.09 Å", "Ga": "8 Ti (2 at 2.70, 2 at 2.71 and 4 at 2.74 Å) and 4 Mo at 3.09 Å"}, "lowest_mixture_of_other_formulas": [{"formula": "Ti2MoGa", "space_group": "Cmcm", "share_of_atoms": 0.8, "formation_energy_eV_per_atom": -0.426, "structure_is_from": "our own calculations"}, {"formula": "Ti", "share_of_atoms": 0.2}], "energy_above_that_mixture_meV_per_atom": 41}, "notes_on_the_results": {"notes": ["No lower state came from starting with parallel or opposed spins."]}, "run_times": {"relaxation_and_ground_state": ["The learned potential PET-MAD, first guess at the structure, which DFT may not use (10 atoms): 9 s on 4 vCPUs (Intel Xeon).", "r²SCAN single point, 19 runs (10 atoms): from 11 s (240 k-points, light settings) to 38 s (216 k-points, spin-polarised, light settings) on 4 vCPUs (AMD EPYC), summing to 7.8 min.", "r²SCAN single point, 2 runs (20 atoms, 120 k-points, spin-polarised, light settings): 16 to 24 s each on 16 vCPUs (AMD EPYC).", "r²SCAN relaxation (10 atoms, 280 k-points, 5 steps): 10 s on 16 vCPUs (AMD EPYC).", "r²SCAN single point with band energies (10 atoms, 270 k-points, bands at 262 k-points): 14 s on 16 vCPUs (AMD EPYC).", "Together these used 49 vCPU-minutes."]}}